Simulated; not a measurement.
{"material": "Hf0.5Zr0.5O2, as a (101) film at -2% biaxial strain", "series": ["Hf0.5Zr0.5O2, in a cell of 32 formula units, as a film at -2% strain: the film's plane changes", "Hf0.5Zr0.5O2, in a cell of 32 formula units, as a (101) film: the strain changes", "Fluorite oxides, in a cell of 32 formula units, as a (101) film at -2% strain: the host changes"], "method": "Plane-wave PAW DFT in our DFT code, with static nuclei, in a neutral periodic cell of 32 formula units, Hf16Zr16O64. Structures were searched with the learned potential PET-MAD, which also proposed the steps, and relaxed on r²SCAN+rVV10's forces at the k-point (¼, ¼, ¼). Values in r²SCAN, PBEsol and LDA are each relaxed again in that functional, on its own lattice, and HSE06's are single points on the r²SCAN+rVV10 structures. Energies, gaps and charges are taken on four k-points that include Γ, after a search for lower electronic states, which also tries spin in the main method, and in the others if the gap is narrow. A gap is between the last filled and the first empty level there, a defect's included. The smooth cutoff is centred at 570 eV, or 510 eV in HSE06. The film is a bulk cell with no surfaces, whose plane is held at this strain from the same composition's stress-free polar phase (positive is tensile). It can stretch and shear out of that plane. The polar phase's long axis is a, its polar and spacer layers alternate along b, and its polar axis is c. Space groups are those of the pure oxides. The starting state was tested for a plateau by relaxing its atoms further, towards 0.001 eV/Å, and then its cell if they moved, and any fall of over 0.5 meV per formula unit was kept. The reversed states and any minimum on a route weren't tested so. The cations are in one fixed quasi-random arrangement. Coordinations are Hoppe's effective ones, with their weighted bond lengths. Uniform reversal is a climbing elastic band on which the rows of anions along c are held in step, as is the ions' net shift along a and b. The atoms are otherwise free. A barrier is its top over the starting state. That top wasn't tested for a second unstable direction, so a lower way may lie beside it. The polarisation is half the charge that a reversal moves along c, by Berry phases. Those phases, and the images' and the reversed state's energies, are at (¼, ¼, ¼). The steepest slope is the field along c at which the band's own path would run downhill throughout. Nothing is relaxed in a field, so it only estimates the intrinsic coercive field. Real films switch by nuclei and moving walls, at lower fields. The free path holds no atoms, and its barrier depends on the cell's size. It was searched with PET-MAD, on which its way between the saddles rests. The other methods have only the saddle that is highest in the main one.", "known_errors": ["The checks against measurements give mean differences, for r²SCAN+rVV10 unless another method is named. Our marks were set beforehand. A value's is in brackets, and changes between compositions or stresses have to be within 50% of their size, with 80% going the right way.", "The polarisation by the tetragonal route, against spontaneous ones inferred from Y-doped HfO2 films: 12% off on 3 values (mark 20%). This met our marks.", "That polarisation, against √3 times the remanent one of (111) HfO2 films with Ce, Y or Zr: 2.1 times as large on 5 values (mark 20%); the changes are 46% off; 2 of 2 go the right way. This missed our marks. A remanent value counts only the part of a film that is polar and switches.", "The steepest slope of a uniform reversal's energy against its polarisation, on the route where it's least, against the coercive fields along c of (111) HfO2 films with Ce, Y or Zr: 7.7 times as large on 5 values (mark 50%). This missed our marks. Films switch by nuclei and moving walls.", "Barriers have no measured values. Other dopants weren't checked, nor the effects of vacancies or strain.", "VASP's r²SCAN+rVV10 differs by 4% on 22 barriers (of 74 meV per formula unit on average).", "In undoped crystals, on 24 barriers (of 106 meV per formula unit on average), the differences from the RPA are 5% for r²SCAN+rVV10, 7% for r²SCAN, 5% for PBEsol, 9% for LDA and 12% for HSE06.", "The free path is searched twice, the second time harder, and the lower sound one is kept. ", "Our DFT code warns that the Berry phases' mesh is coarse, but 2×2×4 k-points changed 15 polarisations by 0.3% at most.", "Another quasi-random arrangement of the dopants changed 48 uniform barriers by 11% on average, and 37 meV per formula unit at most."], "doubts": ["Some of these results are doubtful; see the notes after them."], "starting_state": {"r²SCAN+rVV10": {"a_b_c_A": [5.249, 4.939, 5.055], "angles_deg": [90.0, 87.8, 90.0], "volume_per_cation_site_A3": 32.74, "by_element": {"Hf": {"coordination": 6.8, "bond_A": 2.119, "bader_charge_e": 2.73}, "Zr": {"coordination": 6.8, "bond_A": 2.131, "bader_charge_e": 2.69}, "O": {"coordination": 3.4, "bond_A": 2.123, "bader_charge_e": -1.35}}, "mean_anion_shifts_from_fluorite_A": {"tetragonal_along_a": 0.355, "polar_along_c": 0.302, "antipolar_along_c": 0.304}, "mean_stress_in_the_plane_GPa": -8.5}, "gap_eV": {"r²SCAN+rVV10": 4.62, "HSE06": 5.76}}, "uniform_reversal": {"by the tetragonal structure": {"motion": "The threefold oxygens go back through their fluorite sites, and the same layers end polar.", "barrier_meV_per_formula_unit": null, "polarisation_uC_per_cm2": {"r²SCAN+rVV10": 58.3, "r²SCAN": 56.2, "PBEsol": 58.7, "LDA": 61.0}, "reversed_state's_energy_meV_per_formula_unit": {"r²SCAN+rVV10": 0.0, "r²SCAN": 0.0, "PBEsol": -0.1, "LDA": -0.1}, "no_field": "The r²SCAN+rVV10 band left this route.", "r²SCAN+rVV10": {"tetragonal_minimum": "yes", "polarisation_normal_to_the_film_uC_per_cm2": 42.8, "anions'_mean_travel_against_the_cations_A": 0.604, "effective_charge_of_an_anion_over_that_travel_e": -1.97, "images": {"charge_switched_uC_per_cm2": [0.0, 6.8, 13.2, 20.4, 25.2, 36.1, 44.0, 57.8, 62.4, 64.9, 66.8, 68.3, 63.9, 58.4, 53.4, 49.0, 50.4, 52.2, 54.7, 60.7, 67.5, 74.9, 85.7, 95.6, 103.7, 110.4, 116.5], "energy_meV_per_formula_unit": [0.0, 8.3, 26.0, 33.3, 24.4, 34.4, 39.6, 35.9, 30.1, 35.2, 48.2, 57.9, 61.1, 57.7, 53.7, 57.7, 60.9, 57.4, 47.5, 34.8, 30.7, 36.9, 39.6, 25.3, 33.9, 23.8, 6.7, 0.0], "largest_force_left_eV_per_A": 0.06}}, "top": {"r²SCAN+rVV10": {"a_b_c_A": [5.278, 4.939, 5.118], "angles_deg": [89.9, 86.9, 89.9], "volume_per_cation_site_A3": 33.3, "by_element": {"Hf": {"coordination": 6.2, "bond_A": 2.11, "bader_charge_e": 2.73}, "Zr": {"coordination": 6.2, "bond_A": 2.124, "bader_charge_e": 2.69}, "O": {"coordination": 3.1, "bond_A": 2.117, "bader_charge_e": -1.36}}, "mean_anion_shifts_from_fluorite_A": {"tetragonal_along_a": 0.307, "polar_along_c": -0.048, "antipolar_along_c": 0.088}, "mean_stress_in_the_plane_GPa": -5.5}, "gap_eV": {"r²SCAN+rVV10": 4.87, "HSE06": 6.02}}}, "with the layers changing roles": {"motion": "The spacer layers turn polar as the polar ones turn into spacers. Halfway is the Pbcn structure, or the tetragonal one where the antipolar shift vanishes.", "barrier_meV_per_formula_unit": {"r²SCAN+rVV10": 47.8, "r²SCAN": 24.8, "LDA": 54.9, "HSE06": 21.2}, "HSE06_along_the_band": {"about": "The r²SCAN+rVV10 top is image 3, where the start is 0. HSE06 was run on each inner image whose r²SCAN+rVV10 energy over the start is positive and exceeds 80% of HSE06's at that top, and its highest counts as its top. Its own path wasn't relaxed.", "energy_by_image_meV_per_formula_unit": {"2": 20.8, "3": 21.2, "4": 7.5, "5": -4.5, "6": -8.6, "7": -3.5, "8": 6.2, "9": 4.7, "10": 14.5, "11": 9.3}}, "polarisation_uC_per_cm2": {"r²SCAN+rVV10": 58.2, "r²SCAN": 56.2, "PBEsol": 58.7, "LDA": 60.9}, "steepest_slope_as_a_field_there_and_back_MV_per_cm": {"r²SCAN+rVV10": [10.9, 12.3], "r²SCAN": [10.7, 10.0], "LDA": [13.2, 15.0]}, "reversed_state's_energy_meV_per_formula_unit": {"r²SCAN+rVV10": -1.0, "r²SCAN": -1.0, "PBEsol": -0.9, "LDA": -1.0}, "no_field": "In PBEsol the band takes another way, or is too irregular for one.", "antipolar_shift_near_halfway_A": {"r²SCAN+rVV10": 0.27, "r²SCAN": 0.27, "PBEsol": 0.26, "LDA": 0.25}, "r²SCAN+rVV10": {"polarisation_normal_to_the_film_uC_per_cm2": 42.7, "anions'_mean_travel_against_the_cations_A": 0.603, "effective_charge_of_an_anion_over_that_travel_e": -1.97, "images": {"charge_switched_uC_per_cm2": [0.0, 11.3, 23.1, 33.4, 43.7, 52.2, 58.7, 64.1, 73.0, 83.5, 94.9, 104.7, 116.4], "energy_meV_per_formula_unit": [0.0, 14.5, 39.2, 47.8, 41.1, 32.3, 29.9, 32.8, 38.8, 26.4, 30.5, 18.6, -1.0], "largest_force_left_eV_per_A": 0.07}}, "top": {"r²SCAN+rVV10": {"a_b_c_A": [5.398, 4.939, 5.146], "angles_deg": [90.0, 85.3, 90.0], "volume_per_cation_site_A3": 34.19, "by_element": {"Hf": {"coordination": 6.0, "bond_A": 2.092, "bader_charge_e": 2.73}, "Zr": {"coordination": 6.3, "bond_A": 2.116, "bader_charge_e": 2.69}, "O": {"coordination": 3.1, "bond_A": 2.106, "bader_charge_e": -1.35}}, "mean_anion_shifts_from_fluorite_A": {"tetragonal_along_a": 0.399, "polar_along_c": 0.135, "antipolar_along_c": 0.24}, "mean_stress_in_the_plane_GPa": -4.6}, "gap_eV": {"r²SCAN+rVV10": 4.8, "HSE06": 5.95}}}, "across the cation planes": {"motion": "The threefold oxygens go on through a plane of cations, by the Pbcm structure. That moves charge the opposite way to the other two routes.", "barrier_meV_per_formula_unit": {"r²SCAN+rVV10": 125.4, "r²SCAN": 139.7, "PBEsol": 130.6, "LDA": 124.8, "HSE06": 157.1}, "polarisation_uC_per_cm2": {"r²SCAN+rVV10": 65.5, "r²SCAN": 66.9, "PBEsol": 65.3, "LDA": 65.1}, "steepest_slope_as_a_field_there_and_back_MV_per_cm": {"r²SCAN+rVV10": [13.8, 13.9], "r²SCAN": [14.9, 15.0], "PBEsol": [14.5, 14.5], "LDA": [14.5, 14.7]}, "reversed_state's_energy_meV_per_formula_unit": {"r²SCAN+rVV10": -1.0, "r²SCAN": -1.0, "PBEsol": -0.9, "LDA": -1.0}, "r²SCAN+rVV10": {"polarisation_normal_to_the_film_uC_per_cm2": 48.1, "anions'_mean_travel_against_the_cations_A": 0.661, "effective_charge_of_an_anion_over_that_travel_e": -2.02, "images": {"charge_switched_uC_per_cm2": [0.0, 8.0, 18.6, 32.5, 48.5, 65.3, 82.6, 98.8, 112.5, 123.0, 131.0], "energy_meV_per_formula_unit": [0.0, 7.8, 32.8, 71.8, 109.8, 125.4, 108.7, 69.7, 30.9, 6.5, -1.0], "largest_force_left_eV_per_A": 0.04}}, "top": {"r²SCAN+rVV10": {"a_b_c_A": [5.279, 4.939, 4.938], "angles_deg": [90.0, 88.7, 90.0], "volume_per_cation_site_A3": 32.18, "by_element": {"Hf": {"coordination": 6.1, "bond_A": 2.104, "bader_charge_e": 2.71}, "Zr": {"coordination": 6.1, "bond_A": 2.119, "bader_charge_e": 2.67}, "O": {"coordination": 3.0, "bond_A": 2.098, "bader_charge_e": -1.35}}, "mean_anion_shifts_from_fluorite_A": {"tetragonal_along_a": 0.374, "polar_along_c": 0.617, "antipolar_along_c": 0.617}, "mean_stress_in_the_plane_GPa": -5.1}, "gap_eV": {"r²SCAN+rVV10": 4.68, "HSE06": 5.72}}}}, "easiest_uniform_route": {"r²SCAN+rVV10": "with the layers changing roles", "r²SCAN": "with the layers changing roles", "LDA": "with the layers changing roles", "HSE06": "with the layers changing roles"}, "lowest_free_path_found": {"search": "PET-MAD relaxed 14 paths, towards 3 reversed states. The one that was kept, by its r²SCAN+rVV10 top, began as the route with the layers changing roles, taken as a moving front. It has 3 high summits in PET-MAD, of which r²SCAN+rVV10 refined 1.", "barrier_meV_per_formula_unit": {"r²SCAN+rVV10": 33.1, "r²SCAN": 23.8, "PBEsol": 29.5, "LDA": 39.9, "HSE06": 17.2}, "r²SCAN+rVV10": {"barrier_eV_per_cell": 1.06, "barrier_over_the_lowest_uniform_one": 0.69, "rows_of_oxygen_at_the_top": {"under a fifth of the way": 9, "on their way": 7, "over four fifths of the way": 0}}, "top": {"r²SCAN+rVV10": {"a_b_c_A": [5.338, 4.939, 5.116], "angles_deg": [90.0, 86.2, 90.0], "volume_per_cation_site_A3": 33.65, "by_element": {"Hf": {"coordination": 6.3, "bond_A": 2.103, "bader_charge_e": 2.73}, "Zr": {"coordination": 6.5, "bond_A": 2.125, "bader_charge_e": 2.69}, "O": {"coordination": 3.3, "bond_A": 2.115, "bader_charge_e": -1.35}}, "mean_anion_shifts_from_fluorite_A": {"tetragonal_along_a": 0.389, "polar_along_c": 0.205, "antipolar_along_c": 0.276}, "mean_stress_in_the_plane_GPa": -5.9}, "gap_eV": {"r²SCAN+rVV10": 4.68, "HSE06": 5.82}}}, "changes": {"from": "Hf0.5Zr0.5O2, as a (101) film at 0% biaxial strain", "the barrier to uniform reversal with the layers changing roles, in meV per formula unit": {"r²SCAN": -31.0, "HSE06": -22.4, "methods_agree_on_the_sign": "yes among these, but there is no value in PBEsol"}, "the barrier to uniform reversal across the cation planes, in meV per formula unit": {"r²SCAN+rVV10": -28.5, "r²SCAN": -27.6, "PBEsol": -27.2, "LDA": -29.9, "HSE06": -28.1, "methods_agree_on_the_sign": "yes"}, "the barrier on the lowest free path found, in meV per formula unit": {"methods_agree_on_the_sign": "yes", "note": "The two paths lead to different reversed states, by different routes, which the methods can rank differently."}, "the polarisation that reverses by the tetragonal structure, in μC/cm²": {"r²SCAN+rVV10": 4.4, "r²SCAN": 4.2, "PBEsol": 4.2, "LDA": 4.3, "methods_agree_on_the_sign": "yes"}, "the polarisation that reverses across the cation planes, in μC/cm²": {"r²SCAN+rVV10": -1.8, "r²SCAN": -1.6, "PBEsol": -1.6, "LDA": -1.7, "methods_agree_on_the_sign": "yes"}}, "r²SCAN+rVV10_structure_at_the_top_with_the_layers_changing_roles": {"cell_A": [[10.791, 0.006, 0.357], [0.0, 9.878, 0.0], [0.5, 0.006, 10.281]], "fractional_positions": {"Hf": "0.0189 0.9958 0.0161; 0.0189 0.9949 0.5164; 0.9818 0.2353 0.7554; 0.0191 0.4945 0.5175; 0.9804 0.7366 0.2569; 0.2707 0.2552 0.5161; 0.2703 0.7558 0.5171; 0.4809 0.2369 0.2554; 0.4827 0.2371 0.7573; 0.5189 0.4957 0.0158; 0.5192 0.4942 0.5166; 0.4805 0.7354 0.2552; 0.7319 0.0140 0.7564; 0.7692 0.2534 0.0151; 0.7682 0.2550 0.5170; 0.7696 0.7549 0.0161", "Zr": "0.9813 0.2365 0.2567; 0.0156 0.4960 0.0147; 0.9828 0.7370 0.7558; 0.2319 0.0124 0.2563; 0.2327 0.0158 0.7557; 0.2659 0.2554 0.0163; 0.2310 0.5134 0.2569; 0.2329 0.5142 0.7554; 0.2652 0.7532 0.0154; 0.5170 0.9952 0.0160; 0.5170 0.9959 0.5155; 0.4837 0.7360 0.7565; 0.7311 0.0146 0.2556; 0.7308 0.5142 0.2559; 0.7334 0.5129 0.7567; 0.7667 0.7566 0.5171", "O": "0.1400 0.1351 0.1267; 0.0888 0.1248 0.3750; 0.1408 0.1398 0.6258; 0.0908 0.1282 0.8754; 0.0854 0.3919 0.1703; 0.1816 0.3975 0.4247; 0.0841 0.3948 0.6757; 0.1826 0.3998 0.9216; 0.1391 0.6369 0.1284; 0.0862 0.6239 0.3743; 0.1417 0.6380 0.6247; 0.0934 0.6299 0.8762; 0.0848 0.8918 0.1711; 0.1824 0.8975 0.4237; 0.0864 0.8949 0.6728; 0.1830 0.9006 0.9222; 0.3905 0.1123 0.1277; 0.3402 0.1240 0.3754; 0.3915 0.1155 0.6269; 0.3422 0.1244 0.8749; 0.3338 0.3541 0.1745; 0.4322 0.3531 0.4213; 0.3371 0.3569 0.6722; 0.4332 0.3528 0.9219; 0.3908 0.6104 0.1272; 0.3378 0.6259 0.3749; 0.3919 0.6134 0.6257; 0.3422 0.6226 0.8754; 0.3347 0.8540 0.1735; 0.4330 0.8510 0.4216; 0.3377 0.8584 0.6720; 0.4323 0.8511 0.9225; 0.6402 0.1401 0.1266; 0.5887 0.1280 0.3748; 0.6417 0.1380 0.6275; 0.5916 0.1265 0.8743; 0.5829 0.3949 0.1730; 0.6822 0.3983 0.4228; 0.5861 0.3926 0.6723; 0.6826 0.3973 0.9232; 0.6400 0.6395 0.1263; 0.5873 0.6258 0.3752; 0.6409 0.6357 0.6270; 0.5922 0.6265 0.8759; 0.5833 0.8945 0.1747; 0.6823 0.9000 0.4224; 0.5882 0.8934 0.6726; 0.6837 0.8981 0.9224; 0.8907 0.1124 0.1262; 0.8382 0.1255 0.3757; 0.8911 0.1116 0.6267; 0.8413 0.1225 0.8747; 0.8349 0.3573 0.1702; 0.9314 0.3532 0.4233; 0.8359 0.3543 0.6739; 0.9327 0.3501 0.9208; 0.8903 0.6142 0.1273; 0.8376 0.6269 0.3740; 0.8914 0.6118 0.6266; 0.8430 0.6218 0.8770; 0.8345 0.8562 0.1727; 0.9329 0.8537 0.4213; 0.8365 0.8569 0.6740; 0.9331 0.8519 0.9234"}}, "notes_on_the_results": {"doubts": ["In r²SCAN+rVV10 the band by the tetragonal structure doubles back, so its top (61.1 meV per formula unit) isn't counted as this route's barrier, and nor are the other methods'.", "In PBEsol the band with the layers changing roles settled on another way than in r²SCAN+rVV10, so its top (33.1 meV per formula unit) isn't counted as this route's barrier.", "On the free path HSE06 has only a point at the r²SCAN+rVV10 top, and is much lower there. Its own top may lie elsewhere on that path and be higher."]}, "run_times": ["tighter r²SCAN+rVV10 relaxations of the phases in our DFT code, 6 runs (96 atoms): 49 to 124 s each on 8 vCPUs (AMD EPYC 9755, Intel Xeon).", "one route's r²SCAN+rVV10 relaxations and elastic bands in our DFT code, with starts and steps from PET-MAD, 5 runs (96 atoms): 510 to 2,163 s each on 8 vCPUs (AMD EPYC 9755).", "a search for paths with PET-MAD, and its r²SCAN+rVV10 saddles in our DFT code, 2 runs (96 atoms): 1,690 to 2,129 s each on 16 vCPUs (Intel Xeon 6975P-C).", "r²SCAN+rVV10 single points in our DFT code, with a search for lower electronic states and Bader charges (96 atoms): 1,922 s on 8 vCPUs (AMD EPYC 9755).", "the phases, bands and saddle relaxed again in r²SCAN, in our DFT code, with steps from PET-MAD (96 atoms): 3,473 s on 8 vCPUs (AMD EPYC 9755).", "tighter r²SCAN relaxations of the phases in our DFT code (96 atoms): 242 s on 8 vCPUs (AMD EPYC 9755).", "r²SCAN single points in our DFT code, with a search for lower electronic states (96 atoms): 955 s on 8 vCPUs (AMD EPYC 9755).", "the phases, bands and saddle relaxed again in PBEsol, in our DFT code, with steps from PET-MAD (96 atoms): 2,288 s on 8 vCPUs (AMD EPYC 9755).", "tighter PBEsol relaxations of the phases in our DFT code (96 atoms): 206 s on 8 vCPUs (AMD EPYC 9755).", "PBEsol single points in our DFT code, with a search for lower electronic states (96 atoms): 170 s on 8 vCPUs (AMD EPYC 9755).", "the phases, bands and saddle relaxed again in LDA, in our DFT code, with steps from PET-MAD (96 atoms): 2,054 s on 8 vCPUs (AMD EPYC 9755).", "tighter LDA relaxations of the phases in our DFT code (96 atoms): 149 s on 8 vCPUs (AMD EPYC 9755).", "LDA single points in our DFT code, with a search for lower electronic states (96 atoms): 222 s on 8 vCPUs (AMD EPYC 9755).", "HSE06 single points in our DFT code, with a search for lower electronic states, 2 runs (96 atoms): 73 to 86 s each on one H100.", "r²SCAN+rVV10 single points in our DFT code, with a search for lower electronic states and Berry phases (96 atoms): 3,020 s on 8 vCPUs (AMD EPYC 9755).", "r²SCAN single points in our DFT code, with a search for lower electronic states and Berry phases (96 atoms): 3,570 s on 8 vCPUs (AMD EPYC 9755).", "PBEsol single points in our DFT code, with a search for lower electronic states and Berry phases (96 atoms): 989 s on 8 vCPUs (AMD EPYC 9755).", "LDA single points in our DFT code, with a search for lower electronic states and Berry phases (96 atoms): 680 s on 8 vCPUs (AMD EPYC 9755)."]}